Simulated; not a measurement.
{"formula": "Mg3Bi2", "space_group": "P-3m1", "property": "relaxed structure and ground state", "method": {"name": "BEEF-vdW", "program": "VASP 6.6.1", "in_general": "The crystal is relaxed with density functional theory in VASP, a plane-wave PAW code, using BEEF-vdW, a nonlocal van der Waals functional that was trained on molecules, solids and surfaces, with spin. DFT starts from a learned potential's guess (PET-MAD or PET-OMat) where that lies near the starting structure, and from the starting structure too where the guess goes far. A few collinear magnetic orders are tried wherever a moment survives, and the relaxation keeps the starting symmetry unless such an order lowers it. All this is at 0 K, for perfectly ordered crystals, without zero-point energy, spin–orbit coupling or a Hubbard U. VASP gives the energies, forces and stresses, and our own optimiser moves the atoms and the cell, with the stress corrected for the finite cutoff."}, "structure": {"cell": {"a": 4.748, "c": 7.521}, "sites": [["Mg", "1a", 0, 0, 0], ["Mg", "2d", "1/3", "2/3", 0.3742], ["Bi", "2d", "1/3", "2/3", 0.7794]], "relaxed_in": "BEEF-vdW", "starting_structure": "a calculated one from the Materials Project", "before_relaxation": {"space_group": "P-3m1", "cell": {"a": 4.676, "c": 7.407}, "sites": [["Mg", "1a", 0, 0, 0], ["Mg", "2d", "1/3", "2/3", 0.37], ["Bi", "2d", "1/3", "2/3", 0.777]]}}, "values": {"volume_Å3_per_atom": 29.37, "density_g_per_cm3": 5.55, "formation_energy_eV_per_atom": -0.173, "band_gap_eV": 0.0, "magnetic_order": "none"}, "notes_on_the_results": {"notes": ["Relaxed Mg₃Bi₂: space group P-3m1, 5 atoms in the primitive cell, 29.37 Å³ per atom, 5.55 g/cm³", "Neighbours: Mg1 has 6 Bi at 3.20 Å [octahedron, angles 84 to 96°]. Mg2 has 4 Bi (3 at 2.97 and 1 at 3.05 Å) and 3 Mg at 3.33 Å. Bi has 7 Mg (3 at 2.97, 1 at 3.05 and 3 at 3.20 Å).", "Formation energy: −0.173 eV per atom, from hcp Mg (space group P6_3/mmc) and rhombohedral Bi (space group R-3m).", "Magnetism: no moments survive from a start with parallel spins.", "Band gap (BEEF-vdW): none, as the valence and conduction bands overlap, by at least 0.16 eV. The density of states at the Fermi level, averaged over about 0.1 eV, is 0.07 per eV per atom."]}, "run_times": {"this_calculation": ["VASP, BEEF-vdW single point, 2 runs (5 atoms): 34 s (196 k-points) and 56 s (36 k-points, spin-polarised, light settings) on 16 vCPUs (AMD EPYC).", "The learned potential PET-OMat, finite-difference Hessian to precondition DFT's relaxation, 2 runs (5 atoms): 11 s each on 4 vCPUs (AMD EPYC).", "VASP, BEEF-vdW relaxation, 2 runs (5 atoms, 3 steps): 70 s (75 k-points) and 83 s (196 k-points) on 16 vCPUs (AMD EPYC).", "VASP, BEEF-vdW single point with band energies (5 atoms, 196 k-points, bands at 523 k-points): 5.2 min on 16 vCPUs (AMD EPYC).", "Together these used 2.5 vCPU-hours."]}}